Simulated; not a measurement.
{"series": "Guests making the same hops into vacancies of amorphous Ir₄₅Ta₅₅: hop 4, between sites of Ir", "what_changes": "the guest", "about": "These values are gathered from the members' own records, and the series may have further members that aren't given here. A pair of members is compared in the methods that have both. The methods disagree on it if two put it in opposite orders, each by more than any stated margin, and it's otherwise too close to tell if one is within that margin. Signs are counted likewise. A percentage is null where the mean size is within the margin. Agreement between methods doesn't show that they're right.", "quantities": [{"quantity": "the energy of putting the guest on that site, against both elements, in eV", "methods_and_checks": ["Plane-wave PAW DFT, on paths that a learned potential proposed, in cells of 100 to 120 atoms that learned potentials quenched. The other methods are single points on them, and PBEsol's and RPBE's are scaled to their own volumes. This missed its check. In 14 cases in glasses of metals alone, changes between guests in the main method's mean activation over the host's own atom were set against those in measured activation energies of diffusion (Hahn et al., 1987; Dörner and Mehrer, 1991; Sharma et al., 1994; Faupel et al., 2003). They were off by a mean of 0.28 eV, or 99% of their measured size, and 3 of the 6 over 0.3 eV had the right sign. No barrier, binding, substitution energy or vacancy's energy was checked by itself. Sites differ, and one guest's barriers in one host scatter by a median 60% of their mean."], "members": [{"member": "Li", "r²SCAN": 1.37, "PBEsol": 1.35, "RPBE": 1.3}, {"member": "Be", "r²SCAN": 0.75, "PBEsol": 0.67, "RPBE": 0.68}, {"member": "Na", "r²SCAN": 3.43, "PBEsol": 3.49, "RPBE": 3.46}, {"member": "Mg", "r²SCAN": 1.33, "PBEsol": 1.32, "RPBE": 1.29}, {"member": "Al", "r²SCAN": 0.06, "PBEsol": 0.04, "RPBE": 0.07}, {"member": "Si", "r²SCAN": 0.13, "PBEsol": -0.15, "RPBE": 0.11}, {"member": "P", "r²SCAN": 0.35, "PBEsol": 0.0, "RPBE": 0.39}, {"member": "K", "r²SCAN": 6.41, "PBEsol": 6.13, "RPBE": 6.39}, {"member": "Ti", "r²SCAN": 0.38, "PBEsol": 0.3, "RPBE": 0.35}, {"member": "V", "r²SCAN": 0.81, "PBEsol": 0.71, "RPBE": 0.72}, {"member": "Cr"}, {"member": "Mn"}, {"member": "Fe"}, {"member": "Co"}, {"member": "Ni"}, {"member": "Zn", "r²SCAN": 0.79, "PBEsol": 0.75, "RPBE": 0.83}, {"member": "Ga", "r²SCAN": 0.36, "PBEsol": 0.27, "RPBE": 0.43}, {"member": "Ge", "r²SCAN": 0.62, "PBEsol": 0.35, "RPBE": 0.61}, {"member": "Y", "r²SCAN": 2.11, "PBEsol": 1.88, "RPBE": 1.93}, {"member": "Zr", "r²SCAN": 0.96, "PBEsol": 0.83, "RPBE": 0.85}, {"member": "Nb", "r²SCAN": 0.96, "PBEsol": 0.84, "RPBE": 0.85}, {"member": "Mo", "r²SCAN": 1.27, "PBEsol": 1.09, "RPBE": 1.12}, {"member": "Ru", "r²SCAN": 0.64, "PBEsol": 0.61, "RPBE": 0.59}, {"member": "Rh", "r²SCAN": 0.17, "PBEsol": 0.11, "RPBE": 0.14}, {"member": "Pd", "r²SCAN": 0.56, "PBEsol": 0.36, "RPBE": 0.5}, {"member": "Ag", "r²SCAN": 1.93, "PBEsol": 1.67, "RPBE": 1.85}, {"member": "In", "r²SCAN": 1.33, "PBEsol": 1.27, "RPBE": 1.49}, {"member": "Sn", "r²SCAN": 1.05, "PBEsol": 0.95, "RPBE": 1.13}, {"member": "Sb", "r²SCAN": 1.27, "PBEsol": 1.05, "RPBE": 1.3}, {"member": "La", "r²SCAN": 3.2, "PBEsol": 2.82, "RPBE": 2.99}, {"member": "Hf", "r²SCAN": 0.77, "PBEsol": 0.68, "RPBE": 0.72}, {"member": "Ta", "r²SCAN": 0.86, "PBEsol": 0.76, "RPBE": 0.76}, {"member": "W", "r²SCAN": 1.42, "PBEsol": 1.22, "RPBE": 1.24}, {"member": "Re", "r²SCAN": 1.13, "PBEsol": 1.03, "RPBE": 1.04}, {"member": "Pt", "r²SCAN": -0.14, "PBEsol": -0.21, "RPBE": -0.13}, {"member": "Au", "r²SCAN": 1.09, "PBEsol": 0.88, "RPBE": 1.05}, {"member": "Bi", "r²SCAN": 2.6, "PBEsol": 2.3, "RPBE": 2.56}]}, {"quantity": "the guest's binding to the vacancy, positive where they attract, in eV", "methods_and_checks": ["Plane-wave PAW DFT, on paths that a learned potential proposed, in cells of 100 to 120 atoms that learned potentials quenched. The other methods are single points on them, and PBEsol's and RPBE's are scaled to their own volumes. This missed its check. In 14 cases in glasses of metals alone, changes between guests in the main method's mean activation over the host's own atom were set against those in measured activation energies of diffusion (Hahn et al., 1987; Dörner and Mehrer, 1991; Sharma et al., 1994; Faupel et al., 2003). They were off by a mean of 0.28 eV, or 99% of their measured size, and 3 of the 6 over 0.3 eV had the right sign. No barrier, binding, substitution energy or vacancy's energy was checked by itself. Sites differ, and one guest's barriers in one host scatter by a median 60% of their mean."], "members": [{"member": "Li", "r²SCAN": -0.11, "PBEsol": -0.06, "RPBE": -0.09}, {"member": "Be", "r²SCAN": -0.05, "PBEsol": -0.02, "RPBE": -0.06}, {"member": "Na", "r²SCAN": 0.3, "PBEsol": 0.28, "RPBE": 0.29}, {"member": "Mg", "r²SCAN": -0.1, "PBEsol": -0.08, "RPBE": -0.09}, {"member": "Al", "r²SCAN": -0.18, "PBEsol": -0.18, "RPBE": -0.18}, {"member": "Si", "note": "The vacancy didn't stay open beside this guest."}, {"member": "P", "note": "The pair falls from its start with hardly any barrier, so that is no resting place."}, {"member": "K", "note": "The guest's places with and without the vacancy are 1.2 Å apart, so the difference between two sites might count as binding."}, {"member": "Ti", "r²SCAN": -0.25, "PBEsol": -0.25, "RPBE": -0.25}, {"member": "V", "note": "Its record lists a doubt.", "r²SCAN": -0.3, "PBEsol": -0.33, "RPBE": -0.33}, {"member": "Cr"}, {"member": "Mn"}, {"member": "Fe"}, {"member": "Co"}, {"member": "Ni"}, {"member": "Zn", "r²SCAN": -0.07, "PBEsol": -0.06, "RPBE": -0.06}, {"member": "Ga", "r²SCAN": -0.07, "PBEsol": -0.07, "RPBE": -0.07}, {"member": "Ge", "r²SCAN": 0.06, "PBEsol": 0.04, "RPBE": 0.03}, {"member": "Y", "note": "The guest's places with and without the vacancy are 1.3 Å apart, so the difference between two sites might count as binding."}, {"member": "Zr", "note": "The guest's places with and without the vacancy are 1.3 Å apart, so the difference between two sites might count as binding."}, {"member": "Nb", "note": "Its record lists a doubt.", "r²SCAN": -0.1, "PBEsol": -0.11, "RPBE": -0.14}, {"member": "Mo", "note": "Its record lists a doubt.", "r²SCAN": -0.15, "PBEsol": -0.12, "RPBE": -0.16}, {"member": "Ru", "r²SCAN": -0.05, "PBEsol": -0.05, "RPBE": -0.05}, {"member": "Rh", "r²SCAN": 0.0, "PBEsol": 0.01, "RPBE": 0.0}, {"member": "Pd", "r²SCAN": 0.04, "PBEsol": 0.07, "RPBE": 0.06}, {"member": "Ag", "r²SCAN": 0.08, "PBEsol": 0.1, "RPBE": 0.09}, {"member": "In", "note": "Its record lists a doubt.", "r²SCAN": 0.01, "PBEsol": 0.03, "RPBE": 0.01}, {"member": "Sn", "r²SCAN": 0.02, "PBEsol": 0.06, "RPBE": 0.03}, {"member": "Sb", "r²SCAN": 0.14, "PBEsol": 0.18, "RPBE": 0.14}, {"member": "La", "note": "The guest's places with and without the vacancy are 1.2 Å apart, so the difference between two sites might count as binding."}, {"member": "Hf", "r²SCAN": -0.03, "PBEsol": -0.01, "RPBE": -0.06}, {"member": "Ta", "note": "Its record lists a doubt.", "r²SCAN": -0.21, "PBEsol": -0.19, "RPBE": -0.23}, {"member": "W", "r²SCAN": -0.23, "PBEsol": -0.19, "RPBE": -0.23}, {"member": "Re", "r²SCAN": -0.09, "PBEsol": -0.06, "RPBE": -0.1}, {"member": "Pt", "r²SCAN": 0.05, "PBEsol": 0.07, "RPBE": 0.06}, {"member": "Au", "r²SCAN": 0.12, "PBEsol": 0.13, "RPBE": 0.12}, {"member": "Bi", "r²SCAN": 0.32, "PBEsol": 0.35, "RPBE": 0.31}]}, {"quantity": "the hop's barrier, in eV", "methods_and_checks": ["Plane-wave PAW DFT, on paths that a learned potential proposed, in cells of 100 to 120 atoms that learned potentials quenched. The other methods are single points on them, and PBEsol's and RPBE's are scaled to their own volumes. This missed its check. In 14 cases in glasses of metals alone, changes between guests in the main method's mean activation over the host's own atom were set against those in measured activation energies of diffusion (Hahn et al., 1987; Dörner and Mehrer, 1991; Sharma et al., 1994; Faupel et al., 2003). They were off by a mean of 0.28 eV, or 99% of their measured size, and 3 of the 6 over 0.3 eV had the right sign. No barrier, binding, substitution energy or vacancy's energy was checked by itself. Sites differ, and one guest's barriers in one host scatter by a median 60% of their mean."], "members": [{"member": "Li", "note": "From both sites the guest relaxed to within 1 Å of one place, so it makes no hop between them."}, {"member": "Be", "r²SCAN": 1.01, "PBEsol": 1.02, "RPBE": 0.95}, {"member": "Na", "note": "From both sites the guest relaxed to within 1 Å of one place, so it makes no hop between them."}, {"member": "Mg", "note": "From both sites the guest relaxed to within 1 Å of one place, so it makes no hop between them."}, {"member": "Al", "r²SCAN": 0.6, "PBEsol": 0.55, "RPBE": 0.56}, {"member": "Si", "note": "Beside this guest, a host atom (Ta) moved into the vacancy, so the guest doesn't make this hop."}, {"member": "P", "note": "The guest hardly rests at its start, as its path rises by under 0.05 eV, on the band or in the single points."}, {"member": "K", "note": "From both sites the guest relaxed to within 1 Å of one place, so it makes no hop between them."}, {"member": "Ti", "note": "The guest hardly rests at its start, as its path rises by under 0.05 eV, on the band or in the single points."}, {"member": "V", "note": "Its record lists a doubt.", "r²SCAN": 0.31, "PBEsol": 0.36, "RPBE": 0.33}, {"member": "Cr"}, {"member": "Mn"}, {"member": "Fe"}, {"member": "Co"}, {"member": "Ni"}, {"member": "Zn", "r²SCAN": 0.64, "PBEsol": 0.62, "RPBE": 0.56}, {"member": "Ga", "r²SCAN": 0.59, "PBEsol": 0.55, "RPBE": 0.51}, {"member": "Ge", "r²SCAN": 0.57, "PBEsol": 0.51, "RPBE": 0.47}, {"member": "Y", "note": "From both sites the guest relaxed to within 1 Å of one place, so it makes no hop between them."}, {"member": "Zr", "note": "From both sites the guest relaxed to within 1 Å of one place, so it makes no hop between them."}, {"member": "Nb", "note": "Its record lists a doubt.", "r²SCAN": 0.15, "PBEsol": 0.18, "RPBE": 0.18}, {"member": "Mo", "note": "Its record lists a doubt.", "r²SCAN": 0.3, "PBEsol": 0.38, "RPBE": 0.33}, {"member": "Ru", "r²SCAN": 0.6, "PBEsol": 0.64, "RPBE": 0.56}, {"member": "Rh", "r²SCAN": 0.63, "PBEsol": 0.68, "RPBE": 0.59}, {"member": "Pd", "r²SCAN": 0.57, "PBEsol": 0.65, "RPBE": 0.53}, {"member": "Ag", "r²SCAN": 0.48, "PBEsol": 0.53, "RPBE": 0.43}, {"member": "In", "note": "Its record lists a doubt.", "r²SCAN": 0.37, "PBEsol": 0.37, "RPBE": 0.34}, {"member": "Sn", "r²SCAN": 0.43, "PBEsol": 0.43, "RPBE": 0.4}, {"member": "Sb", "r²SCAN": 0.45, "PBEsol": 0.45, "RPBE": 0.41}, {"member": "La", "note": "From both sites the guest relaxed to within 1 Å of one place, so it makes no hop between them."}, {"member": "Hf", "note": "From both sites the guest relaxed to within 1 Å of one place, so it makes no hop between them."}, {"member": "Ta", "note": "Its record lists a doubt.", "r²SCAN": 0.18, "PBEsol": 0.22, "RPBE": 0.21}, {"member": "W", "r²SCAN": 0.45, "PBEsol": 0.53, "RPBE": 0.48}, {"member": "Re", "r²SCAN": 0.62, "PBEsol": 0.74, "RPBE": 0.63}, {"member": "Ir", "r²SCAN": 0.81, "PBEsol": 0.84, "RPBE": 0.77}, {"member": "Pt", "r²SCAN": 0.72, "PBEsol": 0.79, "RPBE": 0.68}, {"member": "Au", "r²SCAN": 0.59, "PBEsol": 0.64, "RPBE": 0.53}, {"member": "Bi", "r²SCAN": 0.31, "PBEsol": 0.32, "RPBE": 0.28}]}, {"quantity": "the energy of forming the vacancy beside the guest and making the hop, over that for the host's own atom, in eV", "methods_and_checks": ["Plane-wave PAW DFT, on paths that a learned potential proposed, in cells of 100 to 120 atoms that learned potentials quenched. The other methods are single points on them, and PBEsol's and RPBE's are scaled to their own volumes. This missed its check. In 14 cases in glasses of metals alone, changes between guests in the main method's mean activation over the host's own atom were set against those in measured activation energies of diffusion (Hahn et al., 1987; Dörner and Mehrer, 1991; Sharma et al., 1994; Faupel et al., 2003). They were off by a mean of 0.28 eV, or 99% of their measured size, and 3 of the 6 over 0.3 eV had the right sign. No barrier, binding, substitution energy or vacancy's energy was checked by itself. Sites differ, and one guest's barriers in one host scatter by a median 60% of their mean."], "members": [{"member": "Li", "note": "From both sites the guest relaxed to within 1 Å of one place, so it makes no hop between them."}, {"member": "Be", "r²SCAN": 0.25, "PBEsol": 0.2, "RPBE": 0.24}, {"member": "Na", "note": "From both sites the guest relaxed to within 1 Å of one place, so it makes no hop between them."}, {"member": "Mg", "note": "From both sites the guest relaxed to within 1 Å of one place, so it makes no hop between them."}, {"member": "Al", "r²SCAN": -0.03, "PBEsol": -0.1, "RPBE": -0.03}, {"member": "Si", "note": "Beside this guest, a host atom (Ta) moved into the vacancy, so the guest doesn't make this hop."}, {"member": "P", "note": "The guest hardly rests at its start, as its path rises by under 0.05 eV, on the band or in the single points."}, {"member": "K", "note": "From both sites the guest relaxed to within 1 Å of one place, so it makes no hop between them."}, {"member": "Ti", "note": "The guest hardly rests at its start, as its path rises by under 0.05 eV, on the band or in the single points."}, {"member": "V", "note": "Its record lists a doubt.", "r²SCAN": -0.2, "PBEsol": -0.15, "RPBE": -0.11}, {"member": "Cr"}, {"member": "Mn"}, {"member": "Fe"}, {"member": "Co"}, {"member": "Ni"}, {"member": "Zn", "r²SCAN": -0.1, "PBEsol": -0.16, "RPBE": -0.15}, {"member": "Ga", "r²SCAN": -0.15, "PBEsol": -0.22, "RPBE": -0.19}, {"member": "Ge", "r²SCAN": -0.3, "PBEsol": -0.37, "RPBE": -0.33}, {"member": "Y", "note": "From both sites the guest relaxed to within 1 Å of one place, so it makes no hop between them."}, {"member": "Zr", "note": "From both sites the guest relaxed to within 1 Å of one place, so it makes no hop between them."}, {"member": "Nb", "note": "Its record lists a doubt.", "r²SCAN": -0.56, "PBEsol": -0.55, "RPBE": -0.45}, {"member": "Mo", "note": "Its record lists a doubt.", "r²SCAN": -0.36, "PBEsol": -0.34, "RPBE": -0.28}, {"member": "Ru", "r²SCAN": -0.16, "PBEsol": -0.16, "RPBE": -0.16}, {"member": "Rh", "r²SCAN": -0.18, "PBEsol": -0.16, "RPBE": -0.18}, {"member": "Pd", "r²SCAN": -0.28, "PBEsol": -0.26, "RPBE": -0.3}, {"member": "Ag", "r²SCAN": -0.41, "PBEsol": -0.41, "RPBE": -0.43}, {"member": "In", "note": "Its record lists a doubt.", "r²SCAN": -0.45, "PBEsol": -0.49, "RPBE": -0.44}, {"member": "Sn", "r²SCAN": -0.4, "PBEsol": -0.46, "RPBE": -0.4}, {"member": "Sb", "r²SCAN": -0.5, "PBEsol": -0.57, "RPBE": -0.5}, {"member": "La", "note": "From both sites the guest relaxed to within 1 Å of one place, so it makes no hop between them."}, {"member": "Hf", "note": "From both sites the guest relaxed to within 1 Å of one place, so it makes no hop between them."}, {"member": "Ta", "note": "Its record lists a doubt.", "r²SCAN": -0.42, "PBEsol": -0.43, "RPBE": -0.33}, {"member": "W", "r²SCAN": -0.14, "PBEsol": -0.12, "RPBE": -0.05}, {"member": "Re", "r²SCAN": -0.1, "PBEsol": -0.04, "RPBE": -0.04}, {"member": "Pt", "r²SCAN": -0.14, "PBEsol": -0.12, "RPBE": -0.15}, {"member": "Au", "r²SCAN": -0.34, "PBEsol": -0.33, "RPBE": -0.36}, {"member": "Bi", "r²SCAN": -0.82, "PBEsol": -0.88, "RPBE": -0.81}]}]}